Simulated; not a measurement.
{"fragment": "SiH3", "formula": "SiH3", "covered_by": "Si*, 8 in the cell, or 8.2 a nm²", "face": "CsCl-type RuSi(110)", "about": "Part of a network of reactions for the thermal atomic layer deposition of RuSi on itself. The slab was cut from the crystal at rev-vdW-DF2's lattice (a = 2.931 Å), and is 6.3 Å thick, with its lowest 50% of atoms held and Ru and Si outermost. In rev-vdW-DF2 it had the lowest surface energy of 8 endings of 5 low-index faces that aren't polar, each in its smallest cell, at chemical potentials midway between those of the film's equilibria with its two neighbouring solids. In rev-vdW-DF2's tests of this slab with Cl, CO and an adatom, a finer k-mesh than the energies' moved an energy of adsorption by up to 0.03 eV (1.5%), a wider cell (where the site was the same) by 0.02 eV (1.1%), and more held layers by 0.04 eV (2.2%), where the percentages are of those energies' mean size. The film is taken to be this form of the crystal, though it may grow in another, or be amorphous.", "method": "Plane-wave PAW DFT in our DFT code. rev-vdW-DF2 made the structures and vibrations, from starts that learned potentials proposed, and r²SCAN+rVV10, optB88-vdW and RPBE are single points on those structures. optB88-vdW is close kin to rev-vdW-DF2, so their agreement shows little. RPBE has no dispersion, so it binds large fragments too weakly, to the slab and to each other. A star marks what is adsorbed. Energies are electronic, with no zero-point energy unless they say so. PET-MAD ran with D3 dispersion. The slab is Ru32Si32, with its lowest 32 atoms held, in a cell of 0.97 nm² by 25 Å, with a dipole correction. Its k-mesh is 2×2 shifted for structures and 3×3 for energies, which are extrapolated from a Gaussian smearing of 0.2 eV. Each energy had a search for lower electronic states. rev-vdW-DF2's also tested for a magnet, and the other methods have spin only where it found one. In a bond or a structure the slab's atoms are marked (s) and the layer's (l), and z is from the slab's highest atom under the layer alone. Atoms count as bonded within 1.22 times the sum of their covalent radii plus 0.1 Å, and hollows of different stacking aren't told apart. Wavenumbers are with the slab held still, so by the reduced mass the stretch of a bond to one of its atoms is too low, by up to about half where that atom is much the lighter. The layer is held still too, so the stretch of a heavy atom's bond to one of its light atoms can be several times too low. The layer serves as the surface. Its atoms stay near their places in the lowest arrangement found in which all touch the slab, and none of the slab's moves by over about 1.8 Å. Each energy is taken against that layer alone. Whatever the equation names is added to the whole layer. Whether such a layer would form, or last at a process's temperature, isn't tested here.", "the_layer_alone_in_rev-vdW-DF2": {"copies_by_their_bonds": {"Si to 2 Ru and 1 Si": 4, "Si to 1 Ru and 1 Si": 4}, "contacts_of_bonding_length_between_copies": {"Si–Si": 10}}, "known_errors": ["Against 9 binding energies of H, O and small molecules on Ru, Rh and Ir, derived from measurements, the mean absolute error was 0.33 eV (29% of the mean size) in rev-vdW-DF2, 0.49 (43%) in r²SCAN+rVV10, 0.33 (29%) in optB88-vdW and 0.29 (25%) in RPBE. In rev-vdW-DF2, all of them were too strong. RPBE's error is mostly that of NH₃ and two alkanes, which it binds too weakly or not at all. In rev-vdW-DF2, 7 differences between them of over 0.2 eV (0.61 on average) were 25% off, and 100% had the right sign. So rev-vdW-DF2 missed our pass mark (0.2 eV and 25%, with differences under 50% off and 85% right in sign). Trends between faces are barely tested. No measured case had a halogen, a precursor or a large ligand, or was on Mo or a compound.", "That check is of clean faces. Among spectators only two values were checked, water's binding among O on Ru and CO's barrier to burning among O on Rh (with 0.44 of a layer, against the measured 0.5), and the mean absolute error was 0.18 eV (20% of the mean size) in rev-vdW-DF2, 0.33 (37%) in r²SCAN+rVV10, 0.18 (21%) in optB88-vdW and 0.27 (30%) in RPBE. These are too few for a pass.", "A lower arrangement may exist. A fragment that is no step's reactant has seldom had such a start.", "Of 161 random states and tops on covered faces, a search twice as long from another seed found one lower by over 0.1 eV for 29 (18%), by 1.12 eV at most, and only a higher one for 25. It found one for 1 of the 2 that had none.", "In 14 random cases with no spin in the narrower cells, VASP's r²SCAN+rVV10 gave the saddles' heights over their two ends within 0.008 eV of this program's on average (1.0% of their mean size), and 0.04 eV at worst."], "search": "The learned potential PET-MAD relaxed 32 starts, and then 16 changes to the lowest. Another learned potential relaxed the lowest again, with more starts. DFT relaxed 5 of the proposed structures.", "reaction": "SiH4(g) → SiH3* + 0.5 H2(g)", "its_energy_eV": {"covered": {"rev-vdW-DF2": -0.71, "r²SCAN+rVV10": -0.8, "optB88-vdW": -0.72, "RPBE": -0.4, "range": "0.40 eV, 61% of their mean size (0.09 eV without RPBE)", "signs": "agree"}, "clean": {"rev-vdW-DF2": -1.34, "r²SCAN+rVV10": -1.46, "optB88-vdW": -1.2, "RPBE": -0.82}}, "rise_from_the_clean_face_eV": {"rev-vdW-DF2": 0.63, "r²SCAN+rVV10": 0.66, "optB88-vdW": 0.48, "RPBE": 0.42, "range": "0.24 eV, 44% of their mean size (0.18 eV without RPBE)", "signs": "agree"}, "in_rev-vdW-DF2": {"bonded": "Si to 1 Si", "bonded_on_the_clean_face": "Si to 2 Ru; H to 1 Ru", "bonds_to_the_slab_Å": {"Si1–Si(l)": [2.35]}, "own_bonds_Å": {"Si1–H2": 1.5, "Si1–H3": 1.49, "Si1–H4": 1.5}, "bader_charge_e": 0.13, "bader_charges_e": {"Si1": 2.06, "H2": -0.64, "H3": -0.65, "H4": -0.64}, "work_function_eV": {"the_layer_alone": 4.81, "with_it": 4.74}, "wavenumbers_cm-1": "53 64 117 283 480 485 826 899 911 2128 2147 2152", "structure_Å": "Si1 0.00 0.00 3.93; H2 -0.89 1.18 3.70; H3 1.01 0.33 4.98; H4 -0.82 -1.17 4.38; Si(l) 0.98 -0.53 1.86"}, "doubts": ["Some of these results are doubtful; see the notes after them."], "notes_on_the_results": {"doubts": ["SiH3* has a pose 0.12 eV lower in rev-vdW-DF2 that counts as broken, though its Si–H distance is only 2.13 Å, so its energy depends on where a bond is taken to end.", "In rev-vdW-DF2 2 of 5 starts of SiH3* didn't stay as they were. The lowest of those became SiH2* + H*, 0.12 eV below the given state, which may be short-lived."]}, "run_times": ["a search for a fragment's layers with the learned potential PET-MAD (84 atoms): 1,604 s on 16 vCPUs (AMD EPYC).", "anneals by molecular dynamics, and relaxations with a learned potential, and not DFT (72 atoms): 95 s on one shared H100.", "relaxations with a learned potential, and not DFT, 2 runs (72 to 76 atoms): 2 to 15 s each on one shared H100.", "rev-vdW-DF2 relaxation of a slab in our DFT code, 10 runs (72 to 76 atoms): 41 to 115 s each on 16 vCPUs (AMD EPYC, Intel Xeon).", "rev-vdW-DF2 single point on a slab in our DFT code, with a search for lower electronic states, 4 runs (72 to 76 atoms): 14 to 383 s each on 16 vCPUs (AMD EPYC, Intel Xeon).", "a search for a fragment's poses with the learned potential PET-MAD (76 atoms): 283 s on 16 vCPUs (AMD EPYC).", "r²SCAN+rVV10 single point on a slab in our DFT code, with a search for lower electronic states, 2 runs (72 to 76 atoms): 128 to 169 s each on 16 vCPUs (Intel Xeon).", "optB88-vdW single point on a slab in our DFT code, with a search for lower electronic states, 2 runs (72 to 76 atoms): 27 to 42 s each on 16 vCPUs (AMD EPYC, Intel Xeon).", "RPBE single point on a slab in our DFT code, with a search for lower electronic states, 2 runs (72 to 76 atoms): 28 to 56 s each on 16 vCPUs (AMD EPYC, Intel Xeon).", "rev-vdW-DF2 force constants of an adsorbate by finite differences in our DFT code (76 atoms): 587 s on 16 vCPUs (Intel Xeon)."]}